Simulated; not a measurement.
{"formula": "Rb3NaBr4", "space_group": "Cmmm", "property": "relaxed structure and formation energy", "method": {"name": "r²SCAN+rVV10", "program": "dft"}, "notes": ["A learned potential took the relaxation's first steps, and DFT finished it. No distortion of lower symmetry was looked for, except any that an order of spins or orbitals brings, so the crystal may be unstable against one.", "The hull is built from a list of measured and predicted phases of these elements, in the same method. Most of those were relaxed by a learned potential and then loosely by DFT, which in a few left the potential's cell as it was.", "A label such as Rb1 counts that element's sites, in the structure's order.", "The formation energy is relative to bcc Rb, bcc Na and solid Br₂.", "Our list of phases has no other structure of this formula, so none was compared.", "The gap of a halide in r²SCAN+rVV10 is typically 25 to 35% too narrow, by our tests."], "structure": {"cell": {"a": 9.424, "b": 13.262, "c": 4.681}, "sites": [["Rb", "2a", 0, 0, 0], ["Rb", "4f", 0.25, 0.25, 0.5], ["Na", "2b", 0.5, 0, 0], ["Br", "4h", 0.2739, 0, 0.5], ["Br", "4i", 0, 0.2653, 0]], "relaxed_in": "r²SCAN+rVV10", "before_relaxation": {"source": "a calculated one from the Alexandria database", "space_group": "Cmmm", "cell": {"a": 9.627, "b": 13.563, "c": 4.8}, "sites": [["Rb", "2a", 0, 0, 0], ["Rb", "4f", 0.25, 0.25, 0.5], ["Na", "2b", 0.5, 0, 0], ["Br", "4h", 0.2721, 0, 0.5], ["Br", "4i", 0, 0.2647, 0]]}}, "values": {"formation_energy_eV_per_atom": -1.902, "energy_above_hull_meV_per_atom": 37, "cohesive_energy_eV_per_atom": 3.1, "band_gap_eV": 4.68, "gap_is_direct": true, "least_direct_gap_eV": 4.68, "density_g_per_cm3": 3.4, "volume_Å3_per_atom": 36.56, "magnetic_order": "none", "dimensions_of_bonding": 3, "is_polar": false, "nearest_neighbours_Å": {"Na–Br": 3.11, "Rb–Br": 3.32}, "neighbours": {"Rb1": "6 Br (4 at 3.48 and 2 at 3.52 Å) [RbBr₆ octahedron, angles 84 to 96°]", "Rb2": "6 Br (2 at 3.32 and 4 at 3.33 Å) [RbBr₆ octahedron, angles 84 to 96°]", "Na": "6 Br (2 at 3.11 and 4 at 3.16 Å) [NaBr₆ octahedron, angles 85 to 95°]", "Br1": "2 Na at 3.16 Å and 4 Rb (2 at 3.32 and 2 at 3.48 Å)", "Br2": "1 Na at 3.11 Å and 5 Rb (4 at 3.33 and 1 at 3.52 Å)"}, "lowest_mixture_of_other_formulas": [{"formula": "RbBr", "space_group": "Pm-3m", "share_of_atoms": 0.75, "formation_energy_eV_per_atom": -1.985, "structure_is_from": "the Materials Project"}, {"formula": "NaBr", "space_group": "Fm-3m", "share_of_atoms": 0.25, "formation_energy_eV_per_atom": -1.8, "structure_is_from": "the Materials Project"}], "energy_above_that_mixture_meV_per_atom": 37}, "notes_on_the_results": {"notes": ["Through its 6 Br, Na shares edges with 2 Na. That count leaves out Rb.", "The RbBr in the mixture lies 3 meV per atom below its usual form, which is in space group Fm-3m (COD 9009737).", "The relaxed crystal is itself among the listed phases, one from Alexandria.", "No moments survive from a start with parallel spins.", "The band gap is direct, at Γ."], "on_the_method": {"known_error": "On compounds with a large volume per atom in our tests, it missed measured formation enthalpies by 0.06 eV per atom and volumes by 1.7% on average. Its competing phases and elements may have used any of our builds. Put on one zero, their energies agreed within 0.13 meV per atom in nine of ten, but about one magnetic run in fifty ended in another state."}}, "run_times": {"relaxation_and_ground_state": ["The learned potential PET-MAD, first guess at the structure, which DFT may not use (8 atoms): 12 s on 4 vCPUs (AMD EPYC).", "r²SCAN+rVV10 single point (8 atoms, 32 k-points, spin-polarised): 13 s on 4 vCPUs (Intel Xeon).", "r²SCAN+rVV10 relaxation (8 atoms, 32 k-points, 5 steps): 15 s on 4 vCPUs (Intel Xeon).", "r²SCAN+rVV10 relaxation (8 atoms, 120 k-points, 2 steps): 6 s on 16 vCPUs (Intel Xeon).", "r²SCAN+rVV10 single point with band energies (8 atoms, 32 k-points, bands at 79 k-points): 6 s on 16 vCPUs (Intel Xeon).", "r²SCAN+rVV10 single point with band energies (8 atoms, 32 k-points, bands at 5 k-points): 8 s on 4 vCPUs (Intel Xeon).", "Together these used 6.4 vCPU-minutes."]}}